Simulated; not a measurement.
{"formula": "GaSnIrS2", "space_group": "Cm", "property": "spin–orbit splittings at the band edges", "method": {"name": "r²SCAN with spin–orbit coupling", "program": "dft", "known_error": "In our tests on 11 semiconductors with no atom heavier than tellurium, r²SCAN's split-off energies were typically 5% under the measured ones (in Carrier and Wei, arXiv:cond-mat/0403409), while its gaps are usually too narrow, and its spin splittings have had only one test against measurement (Sakano et al., arXiv:1205.3005)."}, "notes": ["The bands, and so the gap, were made self-consistent with spin–orbit coupling, with no atom moved.", "The ground state's gap with the coupling is from another run, whose band edges were sought in another way.", "Coordinates of k are in the reciprocal axes of the conventional cell."], "values": {"r²SCAN_gap_without_the_coupling_eV": 0.96, "r²SCAN_gap_with_the_coupling_eV": 0.93, "valence_top_at": "near k = (0.07, 0, −0.5)", "conduction_bottom_at": "near k = (0.01, 0, 0.44)", "valence_spin_splitting_meV": 22, "valence_spin_splitting_coefficient_α_eV_Å": 0.36, "conduction_spin_splitting_meV": 67, "conduction_spin_splitting_coefficient_α_eV_Å": 0.53}, "structure": {"cell": {"a": 10.535, "b": 3.922, "c": 5.101, "beta": 108.94}, "sites": [["Ga", "2a", 0, 0, 0], ["Sn", "2a", 0.3421, 0, 0.4406], ["Ir", "2a", 0.7737, 0, 0.6862], ["S", "2a", 0.2074, 0, 0.926], ["S", "2a", 0.5556, 0, 0.3176]], "relaxed_in": "r²SCAN", "starting_structure": "a calculated one from the Alexandria database"}, "ground_state": {"method": "r²SCAN", "program": "dft", "energy_above_hull_meV_per_atom": 76, "magnetic_order": "none"}, "notes_on_the_results": {"notes": ["Without the coupling, neither edge is a threefold level that lies clear of the other bands, so no split-off energy is given.", "Spins at the valence edge: the band's two branches lie 22 meV apart. The edge lies 0.045 Å⁻¹ from the zone-boundary point k = (0, 0, 0.5), where time reversal makes them meet, and 5.9 meV higher than the band there. Near that point they part by 2αk, with a linear coefficient α of 0.36 eV Å along [0 1 0], 0.25 roughly along [1 0 1], and next to nothing at right angles to both. The edge's offset is partly in a direction with less splitting, and parts the levels only as 0.032 Å⁻¹ would at the largest α. The spins circle round the point at right angles to k, in Rashba's pattern. Their component along any one axis makes up at most 68% of their squared length, with each direction of k weighted by its splitting squared. Rashba's pattern makes up 90% of the spins' squared length, with the same weights.", "Spins at the conduction edge: the band's two branches lie 67 meV apart. The edge lies 0.070 Å⁻¹ from the zone-boundary point k = (0, 0, 0.5), where time reversal makes them meet, and 21 meV lower than the band there. Near that point they part by 2αk, with a linear coefficient α of 0.53 eV Å roughly along [0 0 1] and next to nothing across it. The spins keep mostly to one axis, along [0 1 0]. Their component along it makes up 100% of their squared length, with each direction of k weighted by its splitting squared. Rashba's pattern makes up 44% of the spins' squared length, with the same weights.", "The remaining notes are on the crystal's structure and ground state.", "At its size, the gap in r²SCAN is typically 20 to 40% too narrow, by our tests, and can be under half the real one."]}, "run_times": {"this_property": ["r²SCAN+SOC single point with band energies (5 atoms, 160 k-points, with a search for the band edges over many further k-points): 17 s on 16 vCPUs (AMD EPYC)."]}}